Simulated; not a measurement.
{"formula": "YMg2Pd4In", "space_group": "R-3m", "property": "Bader charges", "method": {"name": "r²SCAN, with Bader's analysis of the density", "program": "our DFT code", "known_error": "In our tests on over 100 crystals, our DFT code's and VASP's mean charges of an element differed by 0.01 e in the median, and by about 0.3 e at most, in perchlorates, where our DFT code's match a calculation with all the electrons."}, "notes": ["Sites are numbered by element in the order of the structure's list, and are given only where an element's atoms differ by 0.05 e or more.", "A Bader charge is not an oxidation state: in a salt it's usually smaller, and in an alloy it also counts how the atoms share the space.", "Our own script averages the atoms' charges, and gives any maximum of the density on a bond between two like atoms of a non-metal or metalloid to those atoms.", "Electrons between the atoms, as in an electride, count as an atom's unless the density has a maximum there."], "values": {"mean_charges_e": {"Y": 1.7, "Mg": 1.57, "Pd": -1.31, "In": 0.41}, "charges_of_unlike_sites_e": {"Pd1": -1.16, "Pd2": -1.47}, "mean_basin_volumes_Å3": {"Y": 14.1, "Mg": 5.9, "Pd": 24.4, "In": 17.8}}, "structure": {"cell": {"a": 4.65, "c": 22.679}, "sites": [["Y", "3a", 0, 0, 0], ["Mg", "6c", 0, 0, 0.247], ["Pd", "6c", 0, 0, 0.1265], ["Pd", "6c", 0, 0, 0.3802], ["In", "3b", 0, 0, 0.5]], "relaxed_in": "r²SCAN", "starting_structure": "a calculated one from the Alexandria database"}, "ground_state": {"method": "r²SCAN", "program": "our DFT code", "energy_above_hull_meV_per_atom": 58, "magnetic_order": "none"}, "run_times": {"this_property": ["Our DFT code, r²SCAN single point with Bader charges (8 atoms, 784 k-points): 22 s on 4 vCPUs (AMD EPYC)."]}}